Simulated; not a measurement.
{"formula": "SiC", "space_group": "P6_3mc", "property": "point defect", "of": {"defect": "Cr on C's site", "site": ["C", "2a", 0, 0, 0.1874]}, "method": {"name": "HSE06 supercell at one k-point, with the atoms relaxed from where r²SCAN left them after a search in PBEsol, and corrected for its size, with r²SCAN's changes of energy in a larger supercell of 184 atoms", "program": "VASP 6.6.1, with our DFT code for the band gap and the permittivities, and pydefect 0.10.1 for the correction", "known_error": "Twelve levels of V to Ni in five semiconductors, none an oxide or halide, lay 0.2 eV too near the valence band on average and up to 0.75; those tests had no larger supercell and no relaxation in the hybrid. This method failed a later check on 3d metals on a host atom's site, though it would have passed without the cases in Ge. It missed 10 of 29 measured levels, and we allowed at most a fifth. With each missed one put at a band edge, it was off by 22% of the gap on average, and a guess of mid-gap by 22%. That leaves out 16 more, which it hadn't settled or hadn't been run for. Of the 14 in hosts other than Ge it missed 1, and was off by 9%, against that guess's 22%."}, "notes": ["The remaining notes are on the crystal's structure and ground state.", "A crystal with this formula and space group has been made, but this one began from another, predicted structure, and needn't have the same arrangement of atoms.", "The gap in r²SCAN is typically 20 to 30% too narrow, by our tests."], "caution": "Some of these results are doubtful; see the notes after them.", "structure": {"cell": {"a": 3.078, "c": 10.076}, "sites": [["Si", "2a", 0, 0, 0], ["Si", "2b", "1/3", "2/3", 0.2501], ["C", "2a", 0, 0, 0.1874], ["C", "2b", "1/3", "2/3", 0.4381]], "relaxed_in": "r²SCAN", "starting_structure": "a calculated one from the Alexandria database"}, "values": {"host_band_gap_eV": 3.14, "stable_charges": [3, 2, 1, 0, -1], "further_charges_may_be_stable": true, "transition_levels": [{"charges": "+3/+2", "above_valence_band_eV": 0.06, "below_conduction_band_eV": 3.08}, {"charges": "+2/+1", "above_valence_band_eV": 0.58, "below_conduction_band_eV": 2.56}, {"charges": "+1/0", "above_valence_band_eV": 2.19, "below_conduction_band_eV": 0.95}, {"charges": "0/-1", "above_valence_band_eV": 2.91, "below_conduction_band_eV": 0.23}], "capture_of_a_carrier": {"charge_before": 0, "captures": "hole", "zero_phonon_line_eV": 2.19, "relaxation_energy_eV": 0.49, "mean_phonon_energy_meV": 63, "huang_rhys_factor": 7.8, "classical_barrier_to_nonradiative_capture_eV": 1.46, "emission_peak_if_radiative_eV": 1.7, "emission_width_at_300_K_eV": 0.45}}, "measured": ["Measured on SiC (4H, P63mc): defect level below the conduction band 0.18 eV (for Cr, donor).", "Measured on SiC (4H, P63mc): defect level below the conduction band 0.74 eV (for Cr, donor, deeper level).", "Measured on SiC (4H, P63mc): defect level below the conduction band 0.18 eV (for Cr, acceptor).", "Measured on SiC (4H, P63mc): defect level below the conduction band 0.74 eV (for Cr, acceptor).", "Measured on SiC (4H, P63mc): defect level below the conduction band 0.74 eV (for Cr, donor).", "Measured on SiC (4H, P63mc): defect level below the conduction band 0.15 eV (for Cr, donor).", "Measured on SiC (4H, P63mc): defect level below the conduction band 0.15 eV (for Cr, acceptor).", "Measured on SiC (4H, P63mc): defect level below the conduction band 0.15 eV (for Cr, acceptor, hexagonal site, DLTS and radiotracer).", "Measured on SiC (4H, P63mc): defect level below the conduction band 0.74 eV (for Cr, acceptor, Cr3 centre, DLTS and radiotracer)."], "ground_state": {"method": "r²SCAN", "program": "our DFT code", "energy_above_hull_meV_per_atom": 0, "magnetic_order": "none"}, "notes_on_the_results": {"notes": ["Charges from +3 to −2 were calculated, in a supercell of 96 atoms whose images lie 10.1 Å apart. There, at one mean-value k-point, away from Γ, VASP relaxed 78 defect structures with PBEsol, and then, with r²SCAN, the best at each charge that the defect held. A relaxation stops, often at its first step in the second functional, once it is predicted to gain under 4 meV more in the first or 8 meV in the second, and that gain is counted. One that runs out of steps may have up to 50 meV left. The size correction (after Kumagai and Oba) uses a static permittivity of 9.8 to 10.4 by axis. Each of two sites of C had its own search through the charges. The numbers here are for the site C1, on which the defect costs least in r²SCAN, to within 0.05 eV, at a charge of 0.", "VASP then relaxed the perfect cell and six of the defect's structures in HSE06, on the same lattice. The perfect cell's atoms hardly moved. The valence-band top is the perfect cell's highest level, moved by r²SCAN's step from its k-point to the true top, and the gap of 3.1 eV is HSE06's by our DFT code.", "With r²SCAN, VASP also relaxed the states that are stable or nearly so in a larger supercell, of 184 atoms whose images lie 13.0 Å apart, and corrected them likewise. That changed their energies by −0.11 eV at +3, −0.07 eV at +2, −0.05 eV at +1, 0.00 eV at 0 and −0.01 eV at −1. HSE06 wasn't run in that cell, and its energies at those charges are given the same changes.", "As the Fermi level rises through the gap, the defect's charge goes from +3 to +2, then +1, then 0, then −1. (+3/+2) lies 0.06 eV above the valence-band top and 3.08 eV below the conduction-band bottom. (+2/+1) lies 0.58 eV above the valence-band top and 2.56 eV below the conduction-band bottom. (+1/0) lies 2.19 eV above the valence-band top and 0.95 eV below the conduction-band bottom. (0/−1) lies 2.91 eV above the valence-band top and 0.23 eV below the conduction-band bottom.", "Counting from the valence-band top, the study from r²SCAN's energies, in the same gap, has (+3/+2) at 0.30 eV; (+2/+1) at 0.72 eV; (+1/0) at 2.14 eV; (0/−1) at 2.90 eV.", "At a charge of +2, with two unpaired electrons and 88% of the atoms' spin on one Cr, it has 3 C at 2.03 to 2.07 Å and 3 Si at 2.24 Å, where C had 4 Si at 1.89 Å (of which 1 Si is now 3.34 Å away), and lies 1.5 Å off the site. At a charge of +1, with three unpaired electrons and 89% of the atoms' spin on one Cr, it has 3 C at 2.14 Å and 6 Si at 2.19 to 2.61 Å, where C had 4 Si at 1.89 Å (of which 1 Si is now 3.02 Å away), and lies 1.3 Å off the site. At a charge of +3, with one unpaired electron and 82% of the atoms' spin on one Cr, it has 3 C at 1.96 to 2.02 Å and 3 Si at 2.24 Å, where C had 4 Si at 1.89 Å (of which 1 Si is now 3.58 Å away), and lies 1.6 Å off the site. At a charge of 0, with two unpaired electrons and 84% of the atoms' spin on one Cr, it has 3 Si at 2.14 Å and 3 C at 2.27 Å, where C had 4 Si at 1.89 Å (of which 1 Si is now 2.64 Å away), and lies 1.1 Å off the site. At a charge of −1, with one unpaired electron and 84% of the atoms' spin on one Cr, it has 3 Si at 2.10 Å and 3 C at 2.23 to 2.33 Å, where C had 4 Si at 1.89 Å (of which 1 Si is now 2.58 Å away), and lies 1.1 Å off the site.", "The defect's own relaxation in HSE06 gained 0.01 eV at +3, 0.01 eV at +2, 0.02 eV at +1, 0.03 eV at 0, 0.01 eV at −1 and 0.02 eV at −2.", "At a charge of 0 the defect can capture a hole from the valence-band top, which frees 2.19 eV. The atoms then move, by 1.9 amu^½ Å in mass-weighted distance, and give 0.49 eV to phonons, so the emission peaks at 1.70 eV. Of that relaxation, 0.10 eV is the correction for the cell's size, mostly for the ions' polarisation beyond it. The motion and its forces are only those within the cell. By the forces that set off that motion, the phonons' mean energy is 63 meV, and so the Huang–Rhys factor is 7.8. That makes the band 0.41 eV wide at half its height in the cold, and 0.45 eV at 300 K. The two states' parabolas cross 1.5 eV up, which is the classical barrier to capture without light. Any error in HSE06's gap passes into these energies. Stiff modes rule the phonons' mean energy, so the Huang–Rhys factor is a lower bound. This isn't the light of a transition within Cr's own d or f shells, which wasn't calculated. In our one test, HSE06 put the emission of C in GaN 0.6 eV too low.", "Where Cr has a partly filled d or f shell, its levels are less sure, since its starting structures and spins come from semilocal functionals, and a hybrid too can misplace such a shell. That near the valence-band top, and at so high a charge, (+3/+2) may not lie in the gap at all, given the error of the correction for the cell's size.", "The levels on the other site are only for information, and are from r²SCAN's energies in the first supercell, counted from HSE06's valence-band top. On C2 it costs 0.49 eV more in mid-gap, and has (+3/+2) at 0.44 eV; (+2/+1) at 1.46 eV; (+1/0) at 2.10 eV; (0/−1) at 2.53 eV.", "No charge more positive than +3 was calculated, though it may reach one, so a level may be missing. Only the nearest neighbours are listed, so longer bonds may be left out. An element's sites are numbered in the order in which the structure lists them.", "HSE06 often makes so wide a gap too narrow, by a few tenths of an eV or, in the widest, by over 2 eV, so levels may lie further from one edge or both than is given, and one just inside the true gap may be missed.", "The functionals r²SCAN, HSE06 and DD-RSH-CAM agree that this defect can turn positive (a donor level), but not on whether it can also turn negative (an acceptor level): in r²SCAN and HSE06 it is stable at a charge of +3, +2, +1, 0 and −1; in DD-RSH-CAM at +3, +2, +1 and 0. A level counts here however deep it is, and needn't dope the crystal. Further charges may be stable in each. Of the levels that can be compared, (+3/+2) differs most: r²SCAN, HSE06 and DD-RSH-CAM put it 10%, 2% and 0% of the way up their gaps, and differ by 10% of the gap. These results aren't independent: each hybrid starts from r²SCAN's structures and spins and tries no other charge, and r²SCAN takes HSE06's band edges.", "Across a series of dopants on C's site in this crystal, r²SCAN, HSE06 and DD-RSH-CAM mostly agree on the trend of the levels that all three give as values. Among 26 dopants, 612 pairs of those levels have the same charges and lie at least 5% of the gap apart in some functional, and all three put 551 of these pairs in the same order. That leaves out any level that one of them doesn't settle, on which they may agree less. On whether a dopant can turn positive, negative, both or neither anywhere in the gap, they agree for 20 of the 24 whose stable charges all three give."]}, "run_times": {"this_property": ["Our DFT code, r²SCAN single point (8 atoms, 192 k-points): 10 s on 4 vCPUs (Intel Xeon).", "Our DFT code, HSE06 single point with band energies (8 atoms, 192 k-points, bands at 2 k-points): 10 s on 16 vCPUs (Intel Xeon).", "Our DFT code, r²SCAN single point with band energies (8 atoms, 300 k-points, bands at 4 k-points): 7 s on 4 vCPUs (Intel Xeon).", "Our DFT code, r²SCAN DFPT Γ-point phonons, permittivity and Born charges with their ground state (8 atoms, 192 k-points, further k-points of its own for the field's response): 13 s on 16 vCPUs (Intel Xeon).", "pydefect, finite-size charge corrections, 87 runs: 2 to 3 s each on 4 vCPUs, summing to 3.1 min.", "Its runs, timed or not, include those on the perfect crystal, and the semilocal search for the defect's structures."]}}